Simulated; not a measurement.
{"film": "Mo", "face": "Mo(110)", "precursor": "MoH2(EtCp)2", "co_reactants": ["(CH3)2NNH2"], "abbreviations": {"EtCpH": "1-ethylcyclopentadiene, C7H10", "EtCp": "ethylcyclopentadienyl, C7H9"}, "about": "A calculated cycle of thermal atomic layer deposition (ALD), in growth on one face of the film itself, so it says nothing of nucleation on another material. Its values are calculated, and use a measurement only where they say so. The precursor and the process may never have been tried, and volatility wasn't calculated. * marks an adsorbed species, (g) a gas and (s) a solid. Formulas show which atoms are joined, and no multiple bonds.", "caveat": "In rev-vdW-DF2's tests of this slab with Cl, CO and an adatom, a finer k-mesh than the energies' moved an energy of adsorption by up to 0.03 eV (1.5%), a wider cell (where the site was the same) by 0.02 eV (0.8%), and more held layers by 0.02 eV (0.9%), where the percentages are of those energies' mean size. ", "series": ["Thermal ALD on Mo(110) with (CH3)2NNH2, in which the metal's precursor changes", "Thermal ALD on Mo(110) from MoH2(EtCp)2, in which the co-reactant changes", "Thermal ALD from MoH2(EtCp)2 and (CH3)2NNH2, in which the film or its face changes"], "conditions": "MoH2(EtCp)2 at 10 Pa for 2 s, then (CH3)2NNH2 at 100 Pa for 10 s, each followed by 5 s in vacuum.", "method": {"slab": "The slab was cut from the crystal at rev-vdW-DF2's lattice (a = 3.149 Å), and is 6.7 Å thick, with its lowest 50% of atoms held.", "dft": "Plane-wave PAW DFT in our DFT code. Each adsorbed fragment and each step was calculated alone on a slab about 11 to 14 Å wide. Learned potentials proposed poses and paths, and rev-vdW-DF2 gave the structures and the adsorbates' harmonic vibrations. r²SCAN+rVV10, optB88-vdW and RPBE are single points on those. optB88-vdW is close kin to rev-vdW-DF2, so their agreement shows little. RPBE has no dispersion, and can leave a molecule unbound on those structures, which acts as a false barrier to its landing, so its kinetics means little for bulky precursors.", "network": "The steps were listed by rule: the loss of each ligand, the scissions of small fragments, chosen transfers of H and of ligands, and the ways to volatile products. A step outside that list may be faster. A metal complex or silane that any of our cycles doses is taken only in the pose in which it lands, even where a step makes it on the face. Some have a form that is lower by 0.2 to about 2 eV, so such a step can be far too slow. A larger ligand breaks down only by the one or two routes that a rough search with the learned potential PET-MAD found easiest, and takes H in one order. That choice matters: for one Ru precursor, adding other cycles' carbon fragments cut the growth 7 to 600 times, and the precursor's own deposition thousands of times.", "rates": "Harmonic transition-state theory, on the adsorbates' own modes less a saddle's lowest, with those under 50 cm⁻¹ raised to that, and ideal gases with their full entropy. There's no tunnelling, and equivalent paths count once. Diffusion and a molecule's landing in its adsorbed state are assumed to have no barrier. An atom joins or leaves a solid, with no barrier, as a bare adatom. On a flat face a lone one usually lies well above the solid, so the last ligand may leave more easily at a real step or island. A metal atom can also do so with one of the face's O, as at a kink, and in a further run with one halogen. Either can give etching, which may or may not be real. Where DFT's layers of a compound film's own elements, or of Al or Zn, gather into islands, atoms also pass straight between those and the solids, which can speed etching as well as growth, though a step's values are a lone adatom's. Other atoms first have to leave theirs.", "simulation": "Our own mean-field rate equations, with 15 sites a nm² and nothing fitted to measurements, ran from the clean face for up to 100 cycles. Residues can go on building up for thousands, so even a growth that isn't marked as still changing may later fall, or stop. By-products never return, one with a metal, Si or B but no C or H leaves no faster than its vapour pressure in that functional allows (where it isn't also a reactant, and the calculated solids and 100 Pa of O2 can make it up; RPBE's is often many powers of ten above the others', and can give false etching), and the face keeps its structure. In a cycle, residues stay on top and block the face, and a solid that their chemical potentials favour is only noted. The precursor was also run by itself, on the steps that all its cycles on this face share, and once more with its metal's carbides, nitrides, oxides and phosphides free to grow and one atomic layer of the film within reach. Any carbon of its own can also become graphite, with no barrier, in a third such run, and in no other. In those three its own O, and its N except on a nitride, are crowded as its other fragments are. No other solid has a surface of its own, so the model can miss the growth of an oxide that ends a real window. The cycles ended sooner only where they repeated exactly, or were very slow to integrate. Any others are marked as still changing if their deposit varied by over 5% plus 0.005 atoms a nm² in the last 30, unless they swing. A swing's mean can depend on the time steps. Bare foreign adatoms that are under 1e-20 a site name no solid, unless the face also holds islands of them, or bare carbon chains.", "crowding": "A fragment's binding weakens as in DFT's layers of it, or of one with the same two or more atoms other than H, and steeply beyond the densest, which a small cell can make too sharp for a large ligand. Any other, and NH3, is raised by the layer's spreading pressure times its van der Waals footprint, and if it's volatile by at most its binding. Any attraction in DFT's layers is left out, unless single atoms gather into islands. A gas with a calculated vapour pressure counts as volatile above 1e-4 Pa, a sharp switch that can itself start or stop the growth. Only this cycle's own layers lend their curves, so another cycle on this face may crowd the same fragment differently. A molecule that may lie on top of the layer takes almost no room, so one that evaporates slowly can pile up past a layer. A metal complex's saddle is raised as its reactants are, and any other by the mean of its two sides. There are no hydrogen bonds between unlike species, so NH3 and H2O are hindered too much. In 5678 of our rev-vdW-DF2 calculations of a fragment or a saddle in a layer of another, made after this rule was chosen, the mean rise was 0.52 eV, and 0.80 eV by this rule, whose mean error was 0.50 eV (77% of the rises' mean size). 40% of those layers were of O, CO, Cl or F, and 75% on pure metals. A full layer can jam, since a step's products need their whole size in it, which can give a false lack of growth. Growth can be very sensitive to those sizes: making one residue 7% smaller cut one cycle's a hundredfold, and giving fragments that differ only in H their own sizes, in place of one, moved some onsets by over 200 K, in several functionals alike. The model also assumes that H crowds only H, that bare metal atoms crowd only each other, that a co-reactant's own O, N, halogen, Si, B, Al or Zn species crowd only each other (but for O beside a halide or oxide precursor), and that all the rest crowd each other. In DFT's layers those groups do crowd each other. The assumption stands in for a real layer's defects and for reactions on top of it, so the groups' amounts can add up to more than a real face holds. One further run has a single group. Where a layer was calculated in two cells, and its lone fragment binds more strongly in the wider one than in the narrower, that gain counts as part of the crowding here, also for the fragments that take its curve, and so isn't in the printed steps."}, "checks_against_measurements": ["This model missed our pass mark against published processes (70% of each outcome right, and temperatures within 50 K, better than guessing their median and 75% in order). So did an earlier version, whose cases guided its changes. It ran at its own doses, on flat faces, and is fitted to no case, but wasn't built blind to any. Growth counted, self-limited or not, at any temperature that the paper tried, unless one foreign solid stayed favoured. The figures are rev-vdW-DF2's. Its new cases are too few for a pass. Of 6 processes that grew the metal, it grew it in 3, but all of those are just old cases with one more dose. In 6 that grew an oxide or a nitride, it grew no metal, but nothing else either. For 7 precursors, its temperatures of decomposition were a mean 219 K from the published ones (42% of the absolute temperature; +162 K with its sign), or 120 K (23%; +40 K) if their carbon can become graphite, against 85 K for guessing their median. Many of the published ones are only upper bounds, and one is disputed. On the old cases, which are no test of the changes, it grew the metal in 19 of the 24 that did (RPBE in 4, and rev-vdW-DF2 in 2 if every adsorbate crowds every other), and wrongly in 3 of the 11 that didn't. It was off by 78 K (16%; +58 K) in 18 lowest reported temperatures of growth, against 47 K for guessing, and by 267 K (50%; +255 K) in 8 of decomposition, or 126 K (24%; +37 K) with graphite, against 86 K. Temperatures outside 50 to 650 °C count as those ends, and without graphite 9 of the 15 precursors didn't decompose below 650 °C. Most of the processes that grew the metal burn the ligands of Ru, Rh or Ir, and none confirms the model's growth from a chloride, or of a silicide or an aluminide.", "Against the tabulated enthalpies of 26 whole reactions of 12 precursors (halides, carbonyls and RuO₄), for each molecule of precursor, the mean absolute error was 1.57 eV (47% of the mean size) in rev-vdW-DF2, 1.59 (47%) in r²SCAN+rVV10, 1.94 (57%) in optB88-vdW and 1.76 (52%) in RPBE. Every one was too far uphill in every method, so the methods' spread doesn't show this error. VASP repeated three of them in all but RPBE, and was a further 0.05 to 0.36 eV uphill (2% to 13% of the error). In rev-vdW-DF2, 93 differences between them of over 0.3 eV (5.1 on average) were 15% off, and 95% had the right sign. So rev-vdW-DF2 missed our pass mark (0.5 eV and 15%). For 3 that burn two precursors' ligands, the mean absolute error was 5.53 eV (8.9% of the mean size) in rev-vdW-DF2, 4.46 (7.1%) in r²SCAN+rVV10, 5.67 (9.1%) in optB88-vdW and 4.88 (7.8%) in RPBE. So rev-vdW-DF2 missed our pass mark (the same).", "Against 15 barriers of small molecules on Ru, Rh, Ir and NiAl, derived from measurements (three are those of functionals that match molecular beams, one of them RPBE), the mean absolute error was 0.41 eV (46% of the mean size) in rev-vdW-DF2, 0.50 (55%) in r²SCAN+rVV10, 0.35 (39%) in optB88-vdW and 0.16 (18%) in RPBE. On average rev-vdW-DF2 put the 7 from the gas 0.56 eV (77%) too low, the 5 splittings on the surface 0.29 eV (31%) too low and the 3 recombinations 0.28 eV (22%) too high. In rev-vdW-DF2, 29 differences between them of over 0.2 eV (0.87 on average) were 58% off, and 86% had the right sign. So rev-vdW-DF2 missed our pass mark (0.2 eV and 25%, with differences under 50% off and 85% right in sign). RPBE met it. Trends between faces are barely tested. No measured case had a halogen, a precursor or a large ligand, or was on Mo or a silicide.", "Against 9 binding energies of H, O and small molecules on Ru, Rh and Ir, derived from measurements, the mean absolute error was 0.33 eV (29% of the mean size) in rev-vdW-DF2, 0.49 (43%) in r²SCAN+rVV10, 0.33 (29%) in optB88-vdW and 0.29 (25%) in RPBE. In rev-vdW-DF2, all of them were too strong. RPBE's error is mostly that of NH₃ and two alkanes, which it binds too weakly or not at all. In rev-vdW-DF2, 7 differences between them of over 0.2 eV (0.61 on average) were 25% off, and 100% had the right sign. So rev-vdW-DF2 missed our pass mark (0.2 eV and 25%, with differences under 50% off and 85% right in sign). Trends between faces are barely tested. No measured case had a halogen, a precursor or a large ligand, or was on Mo or a compound."], "this_network": {"fragments": 89, "steps": {"with a saddle": 134, "with no saddle on their lowest proposed path": 1, "with an estimated top": 6, "dropped, since a fragment of theirs falls apart by itself": 1}, "layers": 12}, "how_steps_are_given": "Each functional's list is the reaction energy and the barrier (electronic, in eV), and log10 of the rate constant per second at 200, 300 and 400 °C. All are for the bare face, and count from reactants that lie apart, so crowding changes them. A rate is the constant times each reactant's coverage, and a landing's is for one site at its dose's pressure. The bonds and the prefactor are rev-vdW-DF2's, and the prefactor goes with the electronic barrier at 300 °C. The lists of fastest steps rank only scissions, chosen transfers and desorption, and not additions or most other reverse steps, which may be faster.", "cycle": {"simulation": "rev-vdW-DF2's at 400 °C", "outcome": "no growth of Mo, with solid C favoured", "route": "A closed route for one unit of film, which doesn't run at any useful rate. It's pieced together from the commonest steps in any of that simulation's cycles, with a preference for taking up a co-reactant and for ordinary by-products.", "net": {"reaction": "MoH2(EtCp)2(g) + 2 (CH3)2NNH2(g) → Mo(s) + 2 CH3NCH2(g) + 6 C2H4(g) + 2 HCN(g)", "electronic energy, and free energy at 200, 300 and 400 °C with each gas at 1 bar, in eV": {"rev-vdW-DF2": [6.01, -0.33, -1.52, -2.71], "r²SCAN+rVV10": [6.65, 0.32, -0.88, -2.06], "optB88-vdW": [5.49, -0.85, -2.04, -3.23], "RPBE": [3.63, -2.7, -3.9, -5.08]}, "agreement": "The functionals agree on the sign at 300 °C, where they differ by up to 3.02 eV, or 145% of its mean size.", "by_other_methods": {"about": "Enthalpy at 298 K, partly from measurement. The gases and the solid's free atoms are in each method, in Gaussians, with rev-vdW-DF2's vibrations. The atoms condense by their elements' measured enthalpies of sublimation (CRC Handbook, 2000), and a compound forms from its elements in rev-vdW-DF2. It has no spin–orbit coupling, whose lowering of a heavy atom would put deposition further downhill. No rate or simulation uses it. Against the tabulated enthalpies of 12 reductions of gaseous halides and oxides by H₂, the mean absolute error was 0.46 eV (20% of the mean size) in ωB97M-V, 0.55 (23%) in ωB97M(2) and 0.35 (15%) in CCSD(T). So ωB97M-V missed our pass mark (0.5 eV and 15%). On the 26 reactions by which the slabs' methods were checked, the mean absolute error was 0.72 eV (21% of the mean size) in ωB97M-V, 0.85 (25%) in ωB97M(2) and 0.32 (9.4%) in CCSD(T). On the 3 that burn ligands, the mean absolute error was 1.68 eV (2.7% of the mean size) in ωB97M-V, 1.68 (2.7%) in ωB97M(2) and 0.32 (2.1%) in CCSD(T) (on the 1 that gave a value). No scored case had Rh or Ir.", "enthalpy_at_25_°C_eV": {"CCSD(T)": 4.25, "ωB97M-V": 4.43, "ωB97M(2)": 4.99}}}, "doses": [{"dose": "MoH2(EtCp)2", "sum": "MoH2(EtCp)2(g) + 4 H* → Mo(s) + 6 C2H4(g) + C2*", "steps": [{"step": "MoH2(EtCp)2(g) → MoH2(EtCp)2*", "rev-vdW-DF2": [-4.77, 0.0, 3.7, 3.6, 3.6], "r²SCAN+rVV10": [-5.22, 0.0, 3.7, 3.6, 3.6], "optB88-vdW": [-4.59, 0.0, 3.7, 3.6, 3.6], "RPBE": [-2.17, 0.0, 3.7, 3.6, 3.6]}, {"step": "MoH2(EtCp)2* → MoH(EtCp)2* + H*, with no saddle by assumption", "note": "Many starts of MoH2(EtCp)2* fell apart as they relaxed on the learned potential PET-MAD, so the simulation lets it split and rejoin with no saddle, beside any path that has one. DFT didn't test that.", "reaction_energy_eV": {"rev-vdW-DF2": -0.23, "r²SCAN+rVV10": -0.28, "optB88-vdW": -0.23, "RPBE": 0.01}}, {"step": "MoH(EtCp)2* → Mo(EtCp)2* + H*", "rev-vdW-DF2": [-0.23, 0.12, 12.3, 12.5, 12.7], "r²SCAN+rVV10": [-0.26, 0.16, 11.9, 12.2, 12.3], "optB88-vdW": [-0.21, 0.11, 12.5, 12.6, 12.7], "RPBE": [-0.17, 0.04, 13.0, 13.1, 13.1], "bonds_at_the_saddle": "Mo–H 2.50 Å", "log10_prefactor": 13.6}, {"step": "Mo(EtCp)2* → Mo(cyclo[C(CHCH3)CHCHCHCH])(EtCp)* + H*", "rev-vdW-DF2": [-0.56, 0.54, 8.2, 9.1, 9.7], "r²SCAN+rVV10": [-0.62, 0.57, 8.0, 8.8, 9.5], "optB88-vdW": [-0.51, 0.59, 7.7, 8.6, 9.3], "RPBE": [-0.56, 0.56, 8.0, 8.9, 9.5], "bonds_at_the_saddle": "C–H 1.57 Å", "log10_prefactor": 13.8}, {"step": "Mo(cyclo[C(CHCH3)CHCHCHCH])(EtCp)* → Mo(EtCp)* + cyclo[C(CHCH3)CHCHCHCH]*", "rev-vdW-DF2": [-0.08, 0.56, 7.5, 8.5, 9.3], "r²SCAN+rVV10": [-0.16, 0.6, 7.1, 8.2, 9.0], "optB88-vdW": [0.02, 0.51, 8.0, 9.0, 9.6], "RPBE": [0.46, 0.49, 8.3, 9.2, 9.8], "bonds_at_the_saddle": "Mo–C 3.19 Å", "log10_prefactor": 13.5}, {"step": "Mo(EtCp)* → Mo(cyclo[C(CHCH3)CHCHCHCH])* + H*", "rev-vdW-DF2": [-0.63, 0.27, 11.0, 11.3, 11.5], "r²SCAN+rVV10": [-0.76, 0.28, 10.9, 11.2, 11.5], "optB88-vdW": [-0.54, 0.33, 10.3, 10.7, 11.1], "RPBE": [-0.39, 0.36, 10.0, 10.5, 10.8], "bonds_at_the_saddle": "C–H 1.48 Å", "log10_prefactor": 13.7}, {"step": "Mo(cyclo[C(CHCH3)CHCHCHCH])* → Mo* + cyclo[C(CHCH3)CHCHCHCH]*", "rev-vdW-DF2": [-0.04, 0.18, 11.1, 11.5, 11.7], "r²SCAN+rVV10": [-0.01, 0.22, 10.6, 11.0, 11.4], "optB88-vdW": [-0.12, 0.12, 11.7, 12.0, 12.2], "RPBE": [-0.2, 0.11, 11.9, 12.1, 12.2], "bonds_at_the_saddle": "Mo–C 3.06 Å", "log10_prefactor": 13.0}, {"step": "cyclo[C(CHCH3)CHCHCHCH]* → cyclo[C(CHCH2)CHCHCHCH]* + H*", "times": "2", "rev-vdW-DF2": [-0.79, 0.33, 10.6, 11.0, 11.3], "r²SCAN+rVV10": [-0.88, 0.3, 10.9, 11.2, 11.5], "optB88-vdW": [-0.74, 0.41, 9.8, 10.3, 10.7], "RPBE": [-0.67, 0.39, 10.0, 10.5, 10.9], "bonds_at_the_saddle": "C–H 1.51 Å", "log10_prefactor": 13.9}, {"step": "cyclo[C(CHCH2)CHCHCHCH]* → cyclo[C(CHCH)CHCHCHCH]* + H*", "times": "2", "rev-vdW-DF2": [-0.38, 0.72, 6.7, 7.8, 8.6], "r²SCAN+rVV10": [-0.45, 0.72, 6.7, 7.8, 8.6], "optB88-vdW": [-0.33, 0.79, 5.9, 7.1, 8.0], "RPBE": [-0.32, 0.76, 6.2, 7.4, 8.2], "bonds_at_the_saddle": "C–H 1.45 Å", "log10_prefactor": 14.1}, {"step": "cyclo[C(CHCH)CHCHCHCH]* → cyclo[C(CHC)CHCHCHCH]* + H*", "times": "2", "rev-vdW-DF2": [-0.25, 0.64, 7.3, 8.4, 9.1], "r²SCAN+rVV10": [-0.31, 0.71, 6.6, 7.8, 8.6], "optB88-vdW": [-0.25, 0.63, 7.5, 8.5, 9.2], "RPBE": [-0.24, 0.62, 7.5, 8.6, 9.3], "bonds_at_the_saddle": "C–H 1.72 Å", "log10_prefactor": 14.0}, {"step": "cyclo[C(CHC)CHCHCHCH]* → cyclo[C(CC)CHCHCHCH]* + H*", "times": "2", "rev-vdW-DF2": [-0.19, 0.79, 6.1, 7.4, 8.3], "r²SCAN+rVV10": [-0.27, 0.79, 6.1, 7.3, 8.2], "optB88-vdW": [-0.15, 0.85, 5.4, 6.8, 7.8], "RPBE": [-0.15, 0.84, 5.6, 6.9, 7.9], "bonds_at_the_saddle": "C–H 1.52 Å", "log10_prefactor": 14.3}, {"step": "cyclo[C(CC)CHCHCHCH]* → CHCHCHCHCCC*", "times": "2", "rev-vdW-DF2": [-0.13, 0.93, 4.0, 5.6, 6.8], "r²SCAN+rVV10": [-0.21, 0.94, 3.9, 5.6, 6.7], "optB88-vdW": [-0.09, 0.98, 3.5, 5.3, 6.5], "RPBE": [-0.11, 0.97, 3.6, 5.3, 6.5], "bonds_at_the_saddle": "C–C 2.00 Å", "log10_prefactor": 13.8}, {"step": "CHCHCHCHCCC* → CCHCHCHCCC* + H*", "times": "2", "rev-vdW-DF2": [-0.43, 0.42, 9.8, 10.4, 10.9], "r²SCAN+rVV10": [-0.51, 0.44, 9.7, 10.3, 10.8], "optB88-vdW": [-0.43, 0.45, 9.5, 10.2, 10.7], "RPBE": [-0.44, 0.44, 9.6, 10.3, 10.8], "bonds_at_the_saddle": "C–H 1.55 Å", "log10_prefactor": 14.1}, {"step": "CCHCHCHCCC* → CCCHCHCCC* + H*", "times": "2", "rev-vdW-DF2": [-0.52, 0.51, 8.5, 9.3, 9.8], "r²SCAN+rVV10": [-0.63, 0.48, 8.8, 9.5, 10.0], "optB88-vdW": [-0.48, 0.57, 7.9, 8.8, 9.4], "RPBE": [-0.45, 0.61, 7.4, 8.4, 9.1], "bonds_at_the_saddle": "C–H 1.51 Å", "log10_prefactor": 13.8}, {"step": "CCCHCHCCC* → CCHCHCC* + C2*", "times": "2", "rev-vdW-DF2": [-0.55, 1.05, 2.3, 4.2, 5.5], "r²SCAN+rVV10": [-0.58, 1.12, 1.5, 3.5, 5.0], "optB88-vdW": [-0.6, 1.03, 2.5, 4.3, 5.7], "RPBE": [-0.58, 1.09, 1.8, 3.8, 5.2], "bonds_at_the_saddle": "C–C 2.22 Å", "log10_prefactor": 13.4}, {"step": "CCHCHCC* → CHCC* + CHC*", "times": "2", "rev-vdW-DF2": [-0.28, 1.07, 2.7, 4.6, 5.9], "r²SCAN+rVV10": [-0.41, 1.03, 3.1, 4.9, 6.1], "optB88-vdW": [-0.2, 1.16, 1.7, 3.7, 5.1], "RPBE": [-0.21, 1.17, 1.6, 3.6, 5.1], "bonds_at_the_saddle": "C–C 1.90 Å", "log10_prefactor": 13.9}, {"step": "CHCC* → C2* + CH*", "times": "2", "rev-vdW-DF2": [-0.85, 0.48, 8.3, 9.1, 9.8], "r²SCAN+rVV10": [-0.97, 0.49, 8.2, 9.1, 9.7], "optB88-vdW": [-0.89, 0.47, 8.4, 9.2, 9.8], "RPBE": [-0.89, 0.48, 8.3, 9.2, 9.8], "bonds_at_the_saddle": "C–C 1.95 Å", "log10_prefactor": 13.4}, {"step": "C2* + H* → CHC*", "times": "3", "rev-vdW-DF2": [0.15, 1.15, 1.3, 3.4, 4.9], "r²SCAN+rVV10": [0.21, 1.24, 0.4, 2.6, 4.2], "optB88-vdW": [0.14, 1.19, 0.9, 3.0, 4.6], "RPBE": [0.1, 1.15, 1.3, 3.4, 4.9], "bonds_at_the_saddle": "C–H 1.39 Å", "log10_prefactor": 13.5}, {"step": "CHC* + H* → C2H2*", "times": "5", "rev-vdW-DF2": [0.03, 1.1, 2.0, 4.1, 5.5], "r²SCAN+rVV10": [0.08, 1.2, 1.0, 3.2, 4.8], "optB88-vdW": [0.01, 1.11, 1.9, 4.0, 5.4], "RPBE": [-0.01, 1.1, 2.0, 4.1, 5.5], "bonds_at_the_saddle": "C–H 1.69 Å", "log10_prefactor": 13.8}, {"step": "2 CH* → C2H2*", "rev-vdW-DF2": [0.02, 1.09, 0.9, 3.0, 4.4], "r²SCAN+rVV10": [0.13, 1.2, -0.2, 2.1, 3.7], "optB88-vdW": [0.04, 1.1, 0.8, 2.9, 4.4], "RPBE": [0.05, 1.12, 0.7, 2.8, 4.3], "bonds_at_the_saddle": "C–C 2.02 Å", "log10_prefactor": 12.6}, {"step": "C2H2* + H* → CH2CH*", "times": "6", "rev-vdW-DF2": [1.13, 1.17, -0.2, 2.1, 3.7], "r²SCAN+rVV10": [1.24, 1.27, -1.2, 1.3, 3.0], "optB88-vdW": [1.1, 1.16, -0.1, 2.2, 3.8], "RPBE": [1.1, 1.15, 0.1, 2.3, 3.9], "bonds_at_the_saddle": "C–H 1.18 Å", "log10_prefactor": 12.4}, {"step": "CH2CH* + H* → C2H4*", "times": "6", "rev-vdW-DF2": [0.47, 0.91, 3.4, 5.1, 6.3], "r²SCAN+rVV10": [0.52, 0.99, 2.6, 4.4, 5.8], "optB88-vdW": [0.44, 0.92, 3.3, 5.1, 6.3], "RPBE": [0.41, 0.89, 3.6, 5.3, 6.5], "bonds_at_the_saddle": "C–H 1.61 Å", "log10_prefactor": 13.1}, {"step": "C2H4* → C2H4(g)", "times": "6", "rev-vdW-DF2": [1.79, 1.79, -2.3, 1.1, 3.4], "r²SCAN+rVV10": [2.04, 2.04, -4.9, -1.0, 1.6], "optB88-vdW": [1.66, 1.66, -0.9, 2.2, 4.4], "RPBE": [0.95, 0.95, 6.7, 8.5, 9.7], "log10_prefactor": 16.9}, {"step": "Mo* → Mo(s)", "reaction_energy_eV": {"rev-vdW-DF2": -1.12, "r²SCAN+rVV10": -1.18, "optB88-vdW": -1.03, "RPBE": -0.99}}]}, {"dose": "(CH3)2NNH2", "sum": "2 (CH3)2NNH2(g) + C2* → 2 CH3NCH2(g) + 2 HCN(g) + 4 H*", "steps": [{"step": "(CH3)2NNH2(g) → (CH3)2NNH2*", "times": "2", "rev-vdW-DF2": [-1.78, 0.0, 5.0, 5.0, 4.9], "r²SCAN+rVV10": [-1.97, 0.0, 5.0, 5.0, 4.9], "optB88-vdW": [-1.8, 0.0, 5.0, 5.0, 4.9], "RPBE": [-0.61, 0.0, 5.0, 4.8, 4.2]}, {"step": "(CH3)2NNH2* → N(CH3)2* + NH2*", "times": "2", "rev-vdW-DF2": [-2.32, 0.34, 10.8, 11.3, 11.7], "r²SCAN+rVV10": [-2.42, 0.45, 9.6, 10.3, 10.8], "optB88-vdW": [-2.35, 0.29, 11.3, 11.7, 12.0], "RPBE": [-2.22, 0.32, 10.9, 11.4, 11.8], "bonds_at_the_saddle": "N–N 1.84 Å", "log10_prefactor": 14.3}, {"step": "N(CH3)2* → CH3NCH2* + H*", "times": "2", "rev-vdW-DF2": [-0.8, 0.67, 7.1, 8.1, 8.8], "r²SCAN+rVV10": [-0.91, 0.65, 7.3, 8.3, 8.9], "optB88-vdW": [-0.7, 0.78, 5.9, 7.1, 8.0], "RPBE": [-0.68, 0.76, 6.1, 7.3, 8.1], "bonds_at_the_saddle": "C–H 1.40 Å", "log10_prefactor": 14.0}, {"step": "CH3NCH2* → CH3NCH2(g)", "times": "2", "rev-vdW-DF2": [2.67, 2.67, -10.3, -5.4, -2.0], "r²SCAN+rVV10": [2.92, 2.92, -13.1, -7.7, -4.0], "optB88-vdW": [2.59, 2.59, -9.5, -4.8, -1.5], "RPBE": [1.6, 1.6, 1.0, 3.9, 5.9], "log10_prefactor": 18.0}, {"step": "C2* → 2 C*", "rev-vdW-DF2": [0.13, 1.78, -5.2, -2.0, 0.3], "r²SCAN+rVV10": [0.1, 1.82, -5.6, -2.3, 0.1], "optB88-vdW": [0.21, 1.78, -5.1, -1.9, 0.4], "RPBE": [0.35, 1.74, -4.7, -1.5, 0.7], "bonds_at_the_saddle": "C–C 2.06 Å", "log10_prefactor": 13.7}, {"step": "NH2* → NH* + H*", "times": "2", "rev-vdW-DF2": [-0.92, 0.52, 9.3, 10.0, 10.5], "r²SCAN+rVV10": [-1.03, 0.5, 9.5, 10.1, 10.6], "optB88-vdW": [-0.89, 0.59, 8.5, 9.3, 9.9], "RPBE": [-0.81, 0.62, 8.2, 9.1, 9.7], "bonds_at_the_saddle": "N–H 1.27 Å", "log10_prefactor": 14.5}, {"step": "NH* → H* + N*", "times": "2", "rev-vdW-DF2": [-0.2, 1.16, 2.6, 4.5, 5.9], "r²SCAN+rVV10": [-0.25, 1.21, 2.1, 4.1, 5.5], "optB88-vdW": [-0.2, 1.22, 2.0, 4.0, 5.4], "RPBE": [-0.2, 1.19, 2.4, 4.3, 5.7], "bonds_at_the_saddle": "N–H 1.30 Å", "log10_prefactor": 14.8}, {"step": "C* + H* → CH*", "times": "2", "rev-vdW-DF2": [0.01, 1.12, 1.5, 3.6, 5.0], "r²SCAN+rVV10": [0.03, 1.21, 0.5, 2.7, 4.3], "optB88-vdW": [-0.04, 1.13, 1.4, 3.5, 4.9], "RPBE": [-0.16, 1.08, 1.9, 3.9, 5.3], "bonds_at_the_saddle": "C–H 1.53 Å", "log10_prefactor": 13.4}, {"step": "CH* + N* → HCN*", "times": "2", "rev-vdW-DF2": [0.62, 1.64, -4.7, -1.6, 0.6], "r²SCAN+rVV10": [0.73, 1.78, -6.2, -2.9, -0.5], "optB88-vdW": [0.67, 1.66, -4.9, -1.8, 0.4], "RPBE": [0.67, 1.67, -5.0, -1.9, 0.3], "bonds_at_the_saddle": "C–N 1.87 Å", "log10_prefactor": 12.8}, {"step": "HCN* → HCN(g)", "times": "2", "rev-vdW-DF2": [3.36, 3.36, -18.3, -12.1, -7.8], "r²SCAN+rVV10": [3.65, 3.65, -21.4, -14.7, -10.0], "optB88-vdW": [3.23, 3.23, -16.9, -11.0, -6.8], "RPBE": [2.58, 2.58, -9.9, -5.2, -1.9], "log10_prefactor": 17.4}]}]}, "competing_reactions": {"fastest_steps_of_each_reactant_and_ligand": {"MoH2(EtCp)2*": [{"step": "MoH2(EtCp)2* → MoH(EtCp)2* + H*, with no saddle by assumption", "values": "as above"}, {"step": "MoH2(EtCp)2* → MoH(EtCp)2* + H*", "rev-vdW-DF2": [-0.23, 0.16, 12.0, 12.3, 12.4], "r²SCAN+rVV10": [-0.28, 0.18, 11.8, 12.1, 12.3], "optB88-vdW": [-0.23, 0.16, 12.0, 12.2, 12.4], "RPBE": [0.01, 0.21, 11.4, 11.8, 12.0], "bonds_at_the_saddle": "Mo–H 2.29 Å", "log10_prefactor": 13.6}, {"step": "MoH2(EtCp)2* → MoH2(cyclo[C(CHCH3)CHCHCHCH])(EtCp)* + H*", "rev-vdW-DF2": [-0.75, 0.3, 10.7, 11.0, 11.3], "r²SCAN+rVV10": [-0.9, 0.3, 10.7, 11.1, 11.3], "optB88-vdW": [-0.67, 0.35, 10.2, 10.6, 11.0], "RPBE": [-0.26, 0.48, 8.8, 9.5, 10.0], "bonds_at_the_saddle": "C–H 1.46 Å", "log10_prefactor": 13.7}, {"step": "MoH2(EtCp)2* → MoH2(EtCp)2(g)", "rev-vdW-DF2": [4.77, 4.77, -33.8, -24.7, -18.4], "r²SCAN+rVV10": [5.22, 5.22, -38.6, -28.7, -21.8], "optB88-vdW": [4.59, 4.59, -31.9, -23.1, -17.0], "RPBE": [2.17, 2.17, -6.1, -1.9, 1.1], "log10_prefactor": 17.2}], "(CH3)2NNH2*": [{"step": "(CH3)2NNH2* → N(CH3)2* + NH2*", "values": "as above"}, {"step": "(CH3)2NNH2* → CH3N(CH2)NH2* + H*", "rev-vdW-DF2": [-0.79, 0.5, 8.8, 9.4, 9.9], "r²SCAN+rVV10": [-0.89, 0.52, 8.5, 9.3, 9.8], "optB88-vdW": [-0.68, 0.58, 7.9, 8.7, 9.3], "RPBE": [-0.56, 0.63, 7.3, 8.2, 8.9], "bonds_at_the_saddle": "C–H 1.43 Å", "log10_prefactor": 13.8}, {"step": "(CH3)2NNH2* → (CH3)2NNH2(g)", "rev-vdW-DF2": [1.78, 1.78, -0.2, 3.0, 5.1], "r²SCAN+rVV10": [1.97, 1.97, -2.2, 1.3, 3.7], "optB88-vdW": [1.8, 1.8, -0.4, 2.7, 4.9], "RPBE": [0.61, 0.61, 12.3, 13.1, 13.1], "log10_prefactor": 18.6}], "(EtCp)*": [{"step": "(EtCp)* → cyclo[C(CHCH3)CHCHCHCH]* + H*", "rev-vdW-DF2": [-0.65, 0.12, 12.7, 12.7, 12.7], "r²SCAN+rVV10": [-0.78, 0.1, 12.9, 12.9, 12.9], "optB88-vdW": [-0.57, 0.17, 12.2, 12.3, 12.4], "RPBE": [-0.25, 0.35, 10.3, 10.8, 11.1], "bonds_at_the_saddle": "C–H 1.47 Å", "log10_prefactor": 13.8}, {"step": "(EtCp)* → cyclo[C(CH2CH2)CHCHCHCH]* + H*", "rev-vdW-DF2": [-0.56, 0.66, 6.9, 7.8, 8.5], "r²SCAN+rVV10": [-0.67, 0.68, 6.7, 7.6, 8.3], "optB88-vdW": [-0.47, 0.73, 6.2, 7.2, 8.0], "RPBE": [-0.12, 0.99, 3.4, 4.9, 6.0], "bonds_at_the_saddle": "C–H 1.56 Å", "log10_prefactor": 13.6}]}, "the_precursor_alone": {"about": "One dose and purge of the precursor on the clean face at 400 °C, in rev-vdW-DF2's simulation.", "gases_given_off_less_taken_up_per_nm2": {"H2(g)": 13, "MoH2(EtCp)2(g)": -1.6}, "left_on_each_nm2": {"CCCHCHCCC*": 2.4, "C2*": 1.9, "C*": 0.47, "CCCHCHCC*": 0.097}, "one_of_its_routes": "MoH2(EtCp)2(g) → Mo(s) + 2 CCCHCHCCC* + 8 H2(g)", "steps": [{"step": "MoH2(EtCp)2(g) → MoH2(EtCp)2*", "values": "as above"}, {"step": "MoH2(EtCp)2* → MoH(EtCp)2* + H*, with no saddle by assumption", "values": "as above"}, {"step": "MoH(EtCp)2* → Mo(EtCp)2* + H*", "values": "as above"}, {"step": "Mo(EtCp)2* → Mo(cyclo[C(CHCH3)CHCHCHCH])(EtCp)* + H*", "values": "as above"}, {"step": "Mo(cyclo[C(CHCH3)CHCHCHCH])(EtCp)* → Mo(EtCp)* + cyclo[C(CHCH3)CHCHCHCH]*", "values": "as above"}, {"step": "Mo(EtCp)* → Mo(cyclo[C(CHCH3)CHCHCHCH])* + H*", "values": "as above"}, {"step": "Mo(cyclo[C(CHCH3)CHCHCHCH])* → Mo* + cyclo[C(CHCH3)CHCHCHCH]*", "values": "as above"}, {"step": "cyclo[C(CHCH3)CHCHCHCH]* → cyclo[C(CHCH2)CHCHCHCH]* + H*", "times": "2", "values": "as above"}, {"step": "cyclo[C(CHCH2)CHCHCHCH]* → cyclo[C(CHCH)CHCHCHCH]* + H*", "times": "2", "values": "as above"}, {"step": "cyclo[C(CHCH)CHCHCHCH]* → cyclo[C(CHC)CHCHCHCH]* + H*", "times": "2", "values": "as above"}, {"step": "cyclo[C(CHC)CHCHCHCH]* → cyclo[C(CC)CHCHCHCH]* + H*", "times": "2", "values": "as above"}, {"step": "cyclo[C(CC)CHCHCHCH]* → CHCHCHCHCCC*", "times": "2", "values": "as above"}, {"step": "CHCHCHCHCCC* → CCHCHCHCCC* + H*", "times": "2", "values": "as above"}, {"step": "CCHCHCHCCC* → CCCHCHCCC* + H*", "times": "2", "values": "as above"}, {"step": "2 H* → H2*, with no saddle by assumption", "times": "8", "note": "Many starts of H2* fell apart as they relaxed on the learned potential PET-MAD, so the simulation lets it split and rejoin with no saddle, beside any path that has one. DFT didn't test that.", "reaction_energy_eV": {"rev-vdW-DF2": 1.01, "r²SCAN+rVV10": 1.13, "optB88-vdW": 0.99, "RPBE": 0.95}}, {"step": "H2* → H2(g)", "times": "8", "rev-vdW-DF2": [0.4, 0.4, 10.5, 11.1, 11.6], "r²SCAN+rVV10": [0.49, 0.49, 9.5, 10.3, 10.9], "optB88-vdW": [0.35, 0.35, 11.0, 11.6, 11.9], "RPBE": [0.21, 0.21, 12.6, 12.8, 13.0], "log10_prefactor": 14.7}, {"step": "Mo* → Mo(s)", "values": "as above"}]}, "by_thermodynamics": {"about": "Each reactant's most favourable overall reaction by itself or with the film, whatever its rate, among the calculated solids and this network's gases, by rev-vdW-DF2's free energy at 300 °C.", "MoH2(EtCp)2": {"reaction": "27 Mo(s) + MoH2(EtCp)2(g) → 14 Mo2C(s) + 10 H2(g)", "electronic energy, and free energy at 200, 300 and 400 °C with each gas at 1 bar, in eV": {"rev-vdW-DF2": [-7.38, -14.75, -15.79, -16.87], "r²SCAN+rVV10": [-5.66, -13.03, -14.07, -15.15], "optB88-vdW": [-6.74, -14.11, -15.15, -16.23], "RPBE": [-3.72, -11.09, -12.13, -13.21]}, "agreement": "The functionals agree on the sign at 300 °C, where they differ by up to 3.66 eV, or 26% of its mean size."}, "(CH3)2NNH2": {"reaction": "8 Mo(s) + (CH3)2NNH2(g) → 2 Mo2C(s) + 2 Mo2N(s) + 4 H2(g)", "electronic energy, and free energy at 200, 300 and 400 °C with each gas at 1 bar, in eV": {"rev-vdW-DF2": [-3.04, -5.58, -5.91, -6.26], "r²SCAN+rVV10": [-2.55, -5.09, -5.43, -5.77], "optB88-vdW": [-3.06, -5.6, -5.93, -6.28], "RPBE": [-1.41, -3.95, -4.28, -4.63]}, "agreement": "The functionals agree on the sign at 300 °C, where they differ by up to 1.65 eV, or 31% of its mean size."}}, "decomposition_in_the_gas": {"method": "Single points in Gaussian bases in our DFT code, on PBE0-D3(BJ) structures, for the single steps that a search with the learned potential OrbMol-v2 found likeliest. Saddles have transition-state theory's rates, and bonds that break without one a ceiling, from rejoining at every collision. The rates are for 10 Pa of the vapour in 100 Pa of N2, and are forward ones alone, so less is lost where the products rejoin. Surfaces, chains and routes of several steps aren't counted, and can be far faster. Against 5 measured rates of silanes' and aluminium alkyls' eliminations at high pressure, the rates were off by a mean factor of 18.1 in ωB97M-V, 19.8 in PBE0-D3(BJ) and 86.0 in r²SCAN-D4. As free-energy barriers, in ωB97M-V, 8 differences between them of over 0.2 eV (0.68 on average) were 29% off, and 100% had the right sign. So ωB97M-V missed our pass mark (tenfold, with differences under 50% off and 85% right in sign). No transition metal's rate was checked, nor the slowing at low pressure. These rates aren't in the simulation.", "MoH2(EtCp)2": {"fastest_at_400_°C": "MoH2(EtCp)2 → Mo(EtCp)2 + H2", "doubts": ["Some of these results are doubtful; see the notes after them."], "log10 of a ceiling on the calculated channels' forward rate per second at 200, 300 and 400 °C": {"ωB97M-V": [5.8, 6.7, 6.8], "PBE0-D3(BJ)": [5.5, 6.7, 6.8], "r²SCAN-D4": [5.2, 6.6, 6.8], "ωB97M(2)": [2.7, 5.3, 6.6]}, "notes_on_the_results": {"doubts": ["The fastest channel, MoH2(EtCp)2 → Mo(EtCp)2 + H2, needs a change of spin, so its real rate may be lower by many powers of ten."]}}, "(CH3)2NNH2": {"fastest_at_400_°C": "(CH3)2NNH2 → N(CH3)2 + NH2", "log10 of a ceiling on the calculated channels' forward rate per second at 200, 300 and 400 °C": {"ωB97M-V": [-9.6, -4.9, -1.7], "PBE0-D3(BJ)": [-8.5, -4.0, -1.1], "r²SCAN-D4": [-6.3, -2.5, 0.1], "ωB97M(2)": [-10.2, -5.3, -2.0], "CCSD(T)": [-9.4, -4.7, -1.6]}}}}, "simulated_growth": {"about": "Simulated every 25 °C. Growth is the metal's atoms a nm² in the last cycle, and counts from 0.15. It's unlimited, as in chemical vapour deposition, if it's over 30 or if a dose of the precursor by itself still deposits over a quarter as much after 200 to 1,900 s of it, on the shared steps, which lack any traps or routes that this cycle's add. That deposit may then still be changing, by tenfold or more. What one reactant deposits otherwise is named at about that share, and etching is a net loss of the metal. Such rates assume an endless supply of gas. Self-limited growth needn't be saturated, since the cycle may clear the residues that stop a reactant by itself. A window is where growth is self-limited, the metal's share of the deposit is within 9 at.% of the film's, the precursor doesn't go on depositing with its residues, and no foreign solid is named. One is named only if it's favoured at the end of every dose (in unlimited growth, of the precursor's), among the elements and the incomplete set of compounds, nearly all binary, that were calculated. The face also has to hold over one atom a nm² of each of its foreign elements, even if only in whole ligands, so a solid may be favoured within a window too. Of several, the one that gains most for each of its atoms is named, though another may be more stable. All four functionals put every checked deposition from a halide, a carbonyl or RuO4 too far uphill, by about half of its enthalpy's mean size, so a lack of growth, or etching, may be false even where they agree.", "doubt": "As the precursor lands, a ligand already lets go of much of its hold on the metal, so its binding includes that, and its first barriers aren't those of the whole molecule. Whether a search finds such a form is partly chance, and can make similar precursors' binding differ by over 2 eV. The precursor's carbon has no sink in the model's main runs, so any that stays shuts the face, and limits the growth by assumption. A lack of deposition by the precursor alone, or a window's upper end, is therefore no sign that it's stable. In the other limit, if its carbon can also become graphite with no barrier, which may be too easy, the precursor alone first goes on depositing at 200 °C in rev-vdW-DF2. Only bare C atoms and chains become graphite, so any other fragments can jam the face, and delay that by over 100 K.", "rev-vdW-DF2": {"outcomes": {"50 °C": "no growth of Mo, with solid MoC favoured", "75 to 650 °C": "no growth of Mo, with solid C favoured"}, "°C": [100, 150, 200, 250, 300, 350, 400], "Mo in a cycle": [0, 0, 0, 0, 0, 0, 0], "Mo from the precursor alone, with no sink for its carbon": [0, 0, 0, 0, 0, 0, 0], "Mo from the precursor alone, if its residues can form solids, and its carbon graphite, with no barrier": [0, 0, 0.97, 1.9, 5.7, 57, 470], "C left in broken ligands by its first dose": [24, 24, 25, 25, 25, 24, 22], "at_400_°C_where_the_cycles_give_no_growth": {"left_on_each_nm2": {"CCCHCHCCC*": 2.5, "C2*": 2.0, "C*": 0.47, "N*": 0.37}}}, "r²SCAN+rVV10": {"outcomes": {"50 °C": "no growth of Mo, with solid MoC favoured", "75 to 650 °C": "no growth of Mo, with solid C favoured"}, "°C": [100, 150, 200, 250, 300, 350, 400], "Mo in a cycle": [0, 0, 0, 0, 0, 0, 0], "Mo from the precursor alone, with no sink for its carbon": [0, 0, 0, 0, 0, 0, 0], "Mo from the precursor alone, if its residues can form solids, and its carbon graphite, with no barrier": [0, 0, 0, 1.8, 2.0, 6.0, 48], "C left in broken ligands by its first dose": [23, 24, 24, 25, 25, 24, 22], "at_400_°C_where_the_cycles_give_no_growth": {"left_on_each_nm2": {"CCCHCHCCC*": 2.7, "C2*": 1.7, "C*": 0.2, "N*": 0.12}}}, "optB88-vdW": {"outcomes": {"50 to 650 °C": "no growth of Mo, with solid C favoured"}, "°C": [100, 150, 200, 250, 300, 350, 400], "Mo in a cycle": [0, 0, 0, 0, 0, 0, 0], "Mo from the precursor alone, with no sink for its carbon": [0, 0, 0, 0, 0, 0, 0], "Mo from the precursor alone, if its residues can form solids, and its carbon graphite, with no barrier": [0, 0, 0.41, 1.8, 3.1, 25, 210], "C left in broken ligands by its first dose": [24, 24, 25, 25, 25, 24, 22], "at_400_°C_where_the_cycles_give_no_growth": {"left_on_each_nm2": {"N*": 3.9, "CCCHCHCCC*": 2.6, "C2*": 1.6, "C*": 0.51}}}, "RPBE": {"outcomes": {"50 to 100 °C": "no growth of Mo, with solid Mo2C favoured", "125 to 225 °C": "no growth of Mo, with solid C favoured", "250 to 650 °C": "no growth of Mo, with solid C favoured; the precursor by itself deposits more if its residues can form Mo2C"}, "°C": [100, 150, 200, 250, 300, 350, 400], "Mo in a cycle": [0, 0, 0, 0, 0, 0, 0], "Mo from the precursor alone, with no sink for its carbon": [0.14, 0.048, 0.032, 0, 0, 0, 0], "the same if its residues can form solids": [0.14, 0.021, 0, 7.5, 8.7, 92, 820], "Mo from the precursor alone, if its residues can form solids, and its carbon graphite, with no barrier": [0.024, 46, 110, 440, 5300, 45000, 87000], "still_changing_in_the_last_cycle": "50 and 125 °C", "earlier_cycles_that_did_grow_where_the_last_doesn't,_if_ten_or_more": {"150 °C": 23}, "C left in broken ligands by its first dose": [15, 13, 13, 13, 14, 14, 12], "at_400_°C_where_the_cycles_give_no_growth": {"left_on_each_nm2": {"C2*": 5.7, "N*": 3.4, "C*": 0.99}}}, "rev-vdW-DF2, if every adsorbate crowds every other": {"50 to 100 °C": "no growth of Mo, with solid MoC favoured", "125 to 150 °C": "no growth of Mo, with solid C favoured", "175 to 200 °C": "no growth of Mo, with solid MoC favoured", "225 to 650 °C": "no growth of Mo, with solid C favoured"}}, "one_simulated_cycle": {"about": "Cycle 100 of rev-vdW-DF2's simulation at 400 °C, on each nm². Only the largest amounts are given.", "doses": [{"dose": "MoH2(EtCp)2", "gases_given_off_less_taken_up": {}, "left_after_its_purge": {"CCCHCHCCC*": 2.5, "C2*": 2.0, "C*": 0.47, "N*": 0.37}}, {"dose": "(CH3)2NNH2", "gases_given_off_less_taken_up": {}, "left_after_its_purge": {"CCCHCHCCC*": 2.5, "C2*": 2.0, "C*": 0.47, "N*": 0.37}}]}, "simulated_window_up_to_400_°C": {"rev-vdW-DF2": "none", "r²SCAN+rVV10": "none", "optB88-vdW": "none", "RPBE": "none", "agreement": "No functional has one.", "rev-vdW-DF2, if every adsorbate crowds every other": "none"}}